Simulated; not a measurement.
{"material": "amorphous Al₄₅Ti₃₀Hf₂₅ oxide", "family": "amorphous high-κ oxides", "design": {"base": "Al", "second": "Hf", "second_percent": 25, "third": "Ti", "third_percent": 30, "fourth": null, "fourth_percent": 0, "nitrogen": 0}, "nominal_atomic_percent": {"Al": 16.22, "Hf": 9.01, "O": 63.96, "Ti": 10.81}, "method": "One cell of this glass, which learned potentials quenched from the melt and DFT then relaxed. One cell's values scatter about the glass's. Springs kept the hot anions from pairing. So fast a quench leaves more disorder than a real glass has, and the composition may really crystallise or unmix. VASP then calculated the cells in r²SCAN+rVV10 at one k-point, without spin. A cell counts as relaxed if no force is over 0.15 eV/Å. A learned potential proposes how the ions follow a strain or a field, and directions in which it slides are pinned. That can leave one cell's modulus a fifth too high. The moduli are Voigt's averages, an upper bound. Neighbours are counted within 1.32 times the cation's usual distance to its three nearest anions, and their means are over the cations. The mean bond length averages each kind of bond's median. The formation energy is from the elements' crystals and molecules, whose runs had their own cutoff and k-meshes, with no correction. The electrons' responses are plain r²SCAN's. The spectrum is of independent electrons on a finer mesh, with the empty bands raised by HSE06's shift. Tauc's line is fitted where α is 30,000 to 200,000 per cm, and no gap is given where it ends well below the cells' lowest transitions. The index is at 633 nm, from ε∞ in a finite field, with that spectrum's dispersion.", "check_against_measurements": {"summary": "Against measurements on dense films and bulk glasses of oxides and oxynitrides, this method's mean error, and its root-mean-square error in a change, were: density 1% low and 5% (45 cases); Young's modulus 18% low and 21% (29 cases); index 1% high and 3% (34 cases); dielectric constant κ 3% low and 37% (76 cases); Tauc gap 13% low and 23% (31 cases, and 1 with no value). Over amorphous materials of all sorts, they were 1% high and 2% for 50 bond lengths, and 1% high and 13% for 53 coordination numbers. No formation energy or thermal conductivity was compared.", "properties": {"density": {"bar": "met", "least_change_taken_as_resolved": "12%"}, "Young's modulus": {"bar": "missed, with an error in a change of 21% (23% among films), against a bar of 11% and 64% for predicting no change", "least_change_taken_as_resolved": "26%"}, "refractive index": {"bar": "missed, with an error in a change of 4.1% among films, against a bar of 3.5% and 19% for predicting no change", "least_change_taken_as_resolved": "7%"}, "dielectric constant κ": {"bar": "missed, with an error in a change of 37% (45% among films), against a bar of 15% and 90% for predicting no change", "least_change_taken_as_resolved": "57%"}, "Tauc gap": {"bar": "missed, with an error in a change of 23%, against a bar of 9% and 39% for predicting no change", "least_change_taken_as_resolved": "26%"}, "mean bond length": {"bar": "missed, with an error in a change of 2.7% among films, against a bar of 2% and 22% for predicting no change", "least_change_taken_as_resolved": "4%"}, "mean coordination number": {"bar": "missed, with an error in a change of 13% (15% among films), against a bar of 10% and 69% for predicting no change", "least_change_taken_as_resolved": "17%"}}}, "atoms_in_the_cell": {"Al": 16, "Hf": 9, "O": 62, "Ti": 10}, "density_g_per_cm3": 5.288, "youngs_modulus_gpa": 134.649, "mean_coordination": 5.314, "mean_bond_length_angstrom": 1.948, "formation_energy_ev_per_atom": -3.362, "bulk_modulus_gpa": 117.523, "shear_modulus_gpa": 51.43, "failures": [], "structure_from_the_learned_potential": {"cubic_cell_side_angstrom": 10.323, "positions_angstrom": {"Al": [[8.807, 0.792, 2.867], [2.24, 2.007, 7.042], [2.695, 2.61, 0.366], [2.891, 7.707, 4.521], [7.093, 6.331, 3.624], [9.08, 5.529, 8.595], [6.031, 0.46, 3.851], [0.014, 2.951, 9.349], [4.522, 7.429, 9.049], [1.187, 0.267, 4.423], [9.808, 0.585, 8.498], [7.521, 1.458, 0.149], [6.684, 5.734, 0.3], [5.259, 3.675, 9.918], [9.994, 2.444, 5.344], [8.439, 8.284, 7.112]], "Hf": [[3.595, 9.829, 6.594], [0.715, 3.427, 2.432], [1.499, 5.113, 5.477], [6.636, 8.602, 1.424], [7.535, 3.784, 5.611], [0.955, 7.806, 8.481], [9.365, 6.422, 1.564], [2.225, 7.148, 1.342], [4.944, 0.343, 9.444]], "O": [[2.263, 9.365, 5.015], [8.509, 2.091, 6.266], [9.524, 4.498, 2.009], [1.955, 9.221, 0.822], [3.378, 1.527, 5.491], [4.575, 9.007, 8.326], [7.297, 10.073, 2.857], [9.996, 4.2, 5.457], [9.781, 2.167, 3.606], [0.803, 1.803, 8.238], [0.956, 1.388, 5.799], [3.496, 3.801, 9.617], [8.805, 6.856, 3.724], [1.973, 3.551, 4.189], [6.088, 7.891, 3.553], [0.492, 7.024, 0.121], [4.202, 7.969, 5.765], [9.977, 8.154, 6.168], [1.638, 6.205, 7.272], [8.905, 1.878, 9.44], [0.416, 7.904, 2.383], [3.15, 8.338, 2.845], [6.193, 0.783, 7.71], [8.606, 10.05, 7.581], [9.908, 9.951, 3.98], [3.983, 6.07, 1.733], [6.867, 10.153, 0.003], [9.304, 7.226, 8.27], [5.83, 3.963, 6.473], [2.837, 6.924, 9.58], [6.505, 6.137, 5.299], [4.764, 3.533, 3.557], [5.932, 4.223, 1.173], [6.814, 1.979, 4.39], [1.214, 6.94, 4.634], [4.591, 0.859, 2.955], [5.84, 7.262, 10.21], [3.445, 1.072, 0.359], [5.534, 10.099, 5.395], [3.504, 1.103, 7.954], [8.382, 5.583, 10.189], [8.04, 4.954, 7.26], [4.711, 9.337, 0.898], [7.19, 6.465, 1.854], [6.124, 4.909, 9.088], [9.718, 0.456, 1.396], [0.077, 9.516, 9.367], [2.038, 9.109, 7.579], [0.955, 2.773, 0.49], [7.637, 2.07, 1.822], [7.636, 9.048, 5.63], [0.182, 4.538, 8.755], [2.924, 3.204, 1.982], [5.954, 2.126, 9.888], [8.593, 8.339, 0.969], [2.461, 3.829, 6.99], [7.379, 4.474, 3.651], [2.05, 0.959, 3.02], [4.328, 6.046, 7.812], [6.739, 7.452, 7.339], [3.304, 5.839, 4.499], [1.604, 5.388, 2.271]], "Ti": [[2.794, 5.168, 8.267], [6.202, 5.591, 7.279], [7.259, 0.525, 6.427], [10.278, 9.194, 0.889], [10.018, 8.043, 4.397], [6.033, 8.048, 5.427], [3.423, 2.135, 3.8], [3.277, 9.996, 1.84], [6.464, 3.252, 2.71], [3.433, 4.898, 2.9]]}}, "structure_relaxed_by_dft": {"cubic_cell_side_angstrom": 10.329, "positions_angstrom": {"Al": [[8.806, 0.802, 2.865], [2.242, 2.001, 7.051], [2.694, 2.615, 0.377], [2.888, 7.701, 4.525], [7.095, 6.345, 3.616], [9.09, 5.54, 8.595], [6.039, 0.463, 3.866], [0.012, 2.951, 9.36], [4.524, 7.436, 9.05], [1.18, 0.262, 4.437], [9.827, 0.576, 8.512], [7.517, 1.454, 0.139], [6.679, 5.737, 0.297], [5.261, 3.677, 9.924], [9.992, 2.443, 5.348], [8.454, 8.284, 7.102]], "Hf": [[3.587, 9.831, 6.594], [0.721, 3.438, 2.44], [1.491, 5.11, 5.486], [6.631, 8.606, 1.427], [7.557, 3.816, 5.597], [0.977, 7.808, 8.523], [9.36, 6.431, 1.557], [2.239, 7.147, 1.348], [4.933, 0.339, 9.455]], "O": [[2.244, 9.353, 5.029], [8.5, 2.104, 6.259], [9.536, 4.512, 2.02], [1.958, 9.216, 0.815], [3.358, 1.511, 5.5], [4.588, 9.01, 8.321], [7.299, 10.085, 2.863], [9.99, 4.205, 5.451], [9.785, 2.172, 3.609], [0.812, 1.799, 8.257], [0.943, 1.389, 5.809], [3.495, 3.807, 9.631], [8.806, 6.868, 3.698], [1.972, 3.551, 4.2], [6.094, 7.905, 3.557], [0.499, 7.009, 0.127], [4.202, 7.977, 5.76], [9.965, 8.148, 6.128], [1.647, 6.212, 7.279], [8.912, 1.869, 9.443], [0.43, 7.902, 2.37], [3.141, 8.342, 2.855], [6.213, 0.782, 7.741], [8.638, 10.051, 7.572], [9.91, 9.958, 3.969], [4.002, 6.081, 1.74], [6.865, 10.155, 0.01], [9.341, 7.231, 8.254], [5.839, 3.975, 6.457], [2.846, 6.941, 9.591], [6.531, 6.146, 5.295], [4.768, 3.52, 3.555], [5.94, 4.229, 1.167], [6.823, 2.001, 4.357], [1.213, 6.923, 4.629], [4.587, 0.839, 2.978], [5.84, 7.267, 10.208], [3.437, 1.073, 0.375], [5.54, 10.117, 5.416], [3.514, 1.103, 7.968], [8.383, 5.61, 10.187], [8.042, 4.963, 7.272], [4.703, 9.336, 0.898], [7.182, 6.48, 1.847], [6.124, 4.91, 9.09], [9.727, 0.473, 1.397], [0.071, 9.51, 9.387], [2.038, 9.125, 7.605], [0.956, 2.794, 0.495], [7.641, 2.067, 1.811], [7.629, 9.064, 5.633], [0.18, 4.539, 8.759], [2.927, 3.194, 1.998], [5.948, 2.122, 9.894], [8.602, 8.359, 0.989], [2.449, 3.827, 6.998], [7.371, 4.493, 3.636], [2.049, 0.944, 3.032], [4.33, 6.049, 7.824], [6.759, 7.451, 7.327], [3.306, 5.837, 4.505], [1.636, 5.387, 2.271]], "Ti": [[2.792, 5.163, 8.27], [6.202, 5.588, 7.279], [7.272, 0.525, 6.452], [10.282, 9.212, 0.906], [10.036, 8.045, 4.369], [6.039, 8.06, 5.434], [3.416, 2.126, 3.802], [3.267, 10.003, 1.839], [6.473, 3.247, 2.71], [3.457, 4.9, 2.903]]}}, "run_times": ["melt and quench on the learned potential PET-MAD-S 1.6 (with VASP's single points, to correct its pressure), 6 runs (97 to 100 atoms): 4,498 to 7,248 s each on 4 vCPUs (AMD EPYC, Intel Xeon).", "r²SCAN+rVV10 relaxation in VASP, 6 runs (97 to 100 atoms): 236 to 1,334 s each on 16 vCPUs (AMD EPYC, Intel Xeon).", "r²SCAN response to a field in VASP, 4 runs (97 to 100 atoms): 806 to 1,548 s each on 16 vCPUs (AMD EPYC, Intel Xeon).", "r²SCAN+rVV10 force constants in VASP, 4 runs (97 to 100 atoms): 746 to 793 s each on 16 vCPUs (AMD EPYC).", "r²SCAN+rVV10 elastic constants in VASP, 6 runs (97 to 100 atoms): 795 to 1,528 s each on 16 vCPUs (AMD EPYC, Intel Xeon).", "HSE06 levels in VASP, 4 runs (97 to 100 atoms): 131 to 229 s each on 16 vCPUs (AMD EPYC, Intel Xeon).", "r²SCAN optical spectrum in VASP, 4 runs (97 to 100 atoms): 413 to 1,721 s each on 16 vCPUs (AMD EPYC, Intel Xeon)."]}